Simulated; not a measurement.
{"formula": "CeRu4Sn6", "space_group": "I-42m", "property": "magnetic ground state among collinear orders", "method": {"name": "r²SCAN", "program": "dft", "known_error": "On compounds of Ce, Yb and the actinides in our tests, it told rightly whether a magnet has a net moment or is an antiferromagnet in 29 of 41, and gave moments to 30 of 43 that have no magnetic order."}, "notes": ["The moments are spins alone, and a site's is that within a sphere whose radius is about 0.4 of its atom's shortest bond.", "The values with spin–orbit coupling rest on a further run, with no atom moved and the spins started along c. All the others leave it out. A small change in Ce's spin doesn't show that the coupling matters little.", "r²SCAN leaves the 4f electron of trivalent Ce at the Fermi level, which can make an insulator a metal. A partly filled 4f shell has several states in r²SCAN, and a calculation can end in one that is up to 0.1 eV per atom above the lowest.", "r²SCAN can give a metal moments that are too large, or that the real one lacks, and can choose the wrong order.", "The moment on Ce is the spin alone, without the orbital moment, which opposes the spin and is usually larger."], "caution": "Some of these results are doubtful; see the notes after them.", "values": {"magnetic_order": "antiferromagnetic", "kind_of_order_is_decided_in_this_method": true, "net_moment_μB_per_formula_unit": 0.0, "site_moments_μB": {"Ce": [0.73, -0.73], "Ru": [0.07, -0.07]}, "with_spin_orbit": {"sizes_of_spin_moments_μB": {"Ce": 0.68}}, "without_it_on_the_same_k_points": {"sizes_of_spin_moments_μB": {"Ce": 0.73}}, "list_of_orders": [{"order": "the ground state's order (spins opposed in none of the Ce–Ce pairs at 6.89 Å and all at 6.91 Å)", "energy_meV_per_magnetic_atom": -4.7}, {"order": "spins opposed in half of the Ce–Ce pairs at 6.89 Å and half at 6.91 Å", "energy_meV_per_magnetic_atom": -3.3}, {"order": "parallel spins", "energy_meV_per_magnetic_atom": 0}, {"order": "spins opposed in all of the Ce–Ce pairs at 6.89 Å and half at 6.91 Å", "energy_meV_per_magnetic_atom": 0.5}]}, "structure": {"cell": {"a": 6.892, "c": 9.803}, "sites": [["Ce", "2a", 0, 0, 0], ["Ru", "8i", 0.1747, 0.1747, 0.4223], ["Sn", "4c", 0, 0.5, 0], ["Sn", "8i", 0.1755, 0.1755, 0.7042]], "relaxed_in": "r²SCAN", "starting_structure": "a calculated one from the Materials Project"}, "measured": ["Measurements find no magnetic order, down to 0.05 K, by muon spin relaxation (quoted by Sundermann et al., arXiv:1508.07129, 2015)."], "ground_state": {"method": "r²SCAN", "program": "dft", "energy_above_hull_meV_per_atom": 0}, "notes_on_the_results": {"notes": ["By their coarse meshes of k-points, the list's energies can be several meV off.", "Spins are parallel out to 6.89 Å, and opposed in all of the Ce–Ce pairs at 6.91 Å and in none at 9.75 Å. The spins form alternating (001) layers, 4.9 Å apart. With its spins parallel, the net moment is 0.29 μB per formula unit, which counts the spin outside the spheres too.", "This is the lowest state found from five collinear starts. The list's distances and energies, per Ce, are from rougher runs with fewer k-points, on the structure relaxed from parallel spins. With the full k-points, and relaxed only where that promised a gain, this state lies 5.0 meV per Ce below parallel spins. Relaxing this order promised next to no gain, so its structure is the one to which the parallel start relaxed. The list leaves out the state without moments, which lies at +36."]}}